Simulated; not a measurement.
{"formula": "Rb2BaP2O6", "space_group": "C2/m", "property": "electric field gradients and quadrupole couplings", "method": {"name": "r²SCAN", "program": "dft", "known_error": "In our tests on 74 crystals, 83 quadrupole couplings of various elements lay typically 10% from the measured ones, and within 25% four times in five, though small ones can be far off."}, "notes": ["The gradients are for atoms at rest. Vzz is the tensor's principal value of largest size. A coupling is the size of eQVzz/h, for the isotope's tabulated quadrupole moment Q (Stone, IAEA, INDC(NDS)-0833, 2021). A site's number counts its element's sites in the structure's order.", "The remaining notes are on the crystal's structure and ground state.", "The gap in r²SCAN is typically 20 to 30% too narrow, by our tests."], "structure": {"cell": {"a": 10.731, "b": 6.114, "c": 7.239, "beta": 123.43}, "sites": [["Rb", "4i", 0.213, 0, 0.6946], ["Ba", "2a", 0, 0, 0], ["P", "4i", 0.4636, 0, 0.3257], ["O", "4i", 0.2924, 0, 0.1853], ["O", "8j", 0.0284, 0.2916, 0.2908]], "relaxed_in": "r²SCAN", "starting_structure": "a calculated one from the Alexandria database"}, "values": {"sites": {"Rb": {"Vzz_1e21_V_per_m2": 2.36, "asymmetry": 0.21, "Vzz_axis": "at 69° to its shortest bond (to O)", "isotope": "87Rb", "quadrupole_coupling_size_MHz": 7.63, "highest_NQR_line_MHz": 3.84}, "Ba": {"Vzz_1e21_V_per_m2": -3.57, "asymmetry": 0.29, "isotope": "137Ba", "quadrupole_coupling_size_MHz": 20.3, "highest_NQR_line_MHz": 10.3}, "P": {"Vzz_1e21_V_per_m2": -0.64, "asymmetry": 0.37}, "O1": {"Vzz_1e21_V_per_m2": 7.19, "asymmetry": 0.22, "isotope": "17O", "quadrupole_coupling_size_MHz": 4.45, "highest_NQR_line_MHz": 1.32}, "O2": {"Vzz_1e21_V_per_m2": 7.16, "asymmetry": 0.25, "isotope": "17O", "quadrupole_coupling_size_MHz": 4.43, "highest_NQR_line_MHz": 1.31}}}, "ground_state": {"method": "r²SCAN", "program": "dft", "energy_above_hull_meV_per_atom": 31, "magnetic_order": "none"}, "run_times": {"this_property": ["r²SCAN single point with electric field gradients (11 atoms, 180 k-points): 14 s on 4 vCPUs (Intel Xeon)."]}}